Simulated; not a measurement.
{"formula": "BaInGe", "space_group": "P6_3/mmc", "property": "plasma frequency and Fermi velocity", "method": {"name": "r²SCAN", "program": "The DFT code and BoltzTraP2 26.3.1", "known_error": "In our tests on 28 metals, its plasma frequencies missed the measured ones by 13% in the median and were mostly too high, most of all in the magnets Fe and FeSn, at 1.7 and 2.6 times the measured."}, "notes": ["BoltzTraP2 interpolated the bands from 320 irreducible k-points. The sums over the Fermi surface are at 300 K, without spin–orbit coupling. The plasma frequency is Drude's, unscreened. All electrons are taken to have one mean free path λ, which isn't calculated. Correlations that make electrons heavier are left out."], "caution": "The crystal's structure or ground state is in some doubt; see the notes after the results.", "values": {"plasma_frequency_eV": 2.49, "rms_fermi_velocity_1e5_m_per_s": 3.97, "resistivity_times_mean_free_path_1e-16_ohm_m2": 33.7, "lowest_plasma_frequency_eV": 2.33, "highest_plasma_frequency_eV": 2.78, "resistivity_times_mean_free_path_along_best_axis_1e-16_ohm_m2": 30.0, "resistivity_times_mean_free_path_along_worst_axis_1e-16_ohm_m2": 35.9}, "structure": {"cell": {"a": 4.608, "c": 20.589}, "sites": [["Ba", "2a", 0, 0, 0], ["Ba", "2b", 0, 0, 0.25], ["In", "4f", "1/3", "2/3", 0.1396], ["Ge", "4f", "1/3", "2/3", 0.6077]], "relaxed_in": "r²SCAN", "starting_structure": "a calculated one from the Alexandria database"}, "ground_state": {"method": "r²SCAN", "program": "dft", "energy_above_hull_meV_per_atom": 19, "magnetic_order": "none"}, "notes_on_the_results": {"notes": ["The plasma frequency is 2.33 eV in the ab plane and 2.78 along c, with a root mean square of 2.49. On their own k-mesh, these sums have 0.47 states per eV and atom at the Fermi level.", "The resistivity times λ is 35.9 × 10⁻¹⁶ Ω m² in the ab plane and 30.0 along c, with a harmonic mean of 33.7.", "The remaining notes are on the crystal's structure and ground state.", "Learned potentials relaxed some other structures of this formula and put them higher, and DFT didn't calculate them, so one may still be lower."]}, "run_times": {"this_property": ["r²SCAN single point with band energies (12 atoms, 162 k-points, bands at 28 k-points): 27 s on 4 vCPUs (AMD EPYC).", "r²SCAN single point with band energies, 6 runs (12 atoms, 162 k-points): from 12 s (bands at 72 k-points) to 29 s (bands at 320 k-points) on 16 vCPUs (AMD EPYC), summing to 2.2 min.", "BoltzTraP2, band interpolation and Boltzmann transport, 4 runs (12 atoms, 6 bands): from 3 s (28 irreducible k-points) to 4 s (320 irreducible k-points) on 4 vCPUs (AMD EPYC), summing to 14 s.", "Together these used 39 vCPU-minutes."]}}